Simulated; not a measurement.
{"formula": "Y4GaTeSe2", "space_group": "P2/m", "property": "relaxed structure and formation energy", "method": {"name": "r²SCAN+rVV10", "program": "dft"}, "notes": ["A learned potential took the relaxation's first steps, and DFT finished it. No distortion of lower symmetry was looked for, except any that an order of spins or orbitals brings, so the crystal may be unstable against one.", "The values with spin–orbit coupling rest on a further run, with no atom moved. All the others leave it out.", "The hull is built from a list of measured and predicted phases of these elements, in the same method. Most of those were relaxed by a learned potential and then loosely by DFT, which in a few left the potential's cell as it was.", "In our tests the cohesive energies of 22 transition metals missed by 0.4 eV per atom on average, and a compound carries its elements' errors in proportion.", "The states at the Fermi level are averaged over about 0.1 eV.", "A label such as Y1 counts that element's sites, in the structure's order.", "Our list of phases has no other structure of this formula, so none was compared."], "structure": {"cell": {"a": 7.222, "b": 4.106, "c": 7.318, "beta": 108.88}, "sites": [["Y", "2m", 0.255, 0, 0.7728], ["Y", "2n", 0.2463, 0.5, 0.236], ["Ga", "1a", 0, 0, 0], ["Te", "1f", 0, 0.5, 0.5], ["Se", "1e", 0.5, 0.5, 0], ["Se", "1g", 0.5, 0, 0.5]], "relaxed_in": "r²SCAN+rVV10", "before_relaxation": {"source": "a calculated one from the Alexandria database", "space_group": "P2/m", "cell": {"a": 7.278, "b": 4.114, "c": 7.373, "beta": 108.74}, "sites": [["Y", "2m", 0.257, 0, 0.7728], ["Y", "2n", 0.2483, 0.5, 0.2378], ["Ga", "1a", 0, 0, 0], ["Te", "1f", 0, 0.5, 0.5], ["Se", "1e", 0.5, 0.5, 0], ["Se", "1g", 0.5, 0, 0.5]]}}, "values": {"formation_energy_eV_per_atom": -1.626, "energy_above_hull_meV_per_atom": 43, "cohesive_energy_eV_per_atom": 5.17, "band_gap_eV": 0.0, "states_at_fermi_level_per_eV_per_atom": 0.42, "unenhanced_sommerfeld_coefficient_mJ_per_K2_per_mol_of_atoms": 0.99, "density_g_per_cm3": 5.75, "volume_Å3_per_atom": 25.66, "magnetic_order": "none", "formation_energy_with_spin_orbit_eV_per_atom": -1.624, "band_gap_with_spin_orbit_eV": 0.0, "states_at_fermi_level_with_spin_orbit_per_eV_per_atom": 0.42, "dimensions_of_bonding": 3, "is_polar": false, "nearest_neighbours_Å": {"Y–Ga": 2.85, "Y–Se": 2.86, "Y–Te": 3.02}, "neighbours": {"Y1": "1 Ga at 2.85 Å, 3 Se (2 at 2.86 and 1 at 3.07 Å) and 2 Te at 3.03 Å", "Y2": "2 Ga at 2.89 Å, 3 Se (1 at 2.90 and 2 at 3.00 Å) and 1 Te at 3.02 Å", "Ga": "6 Y (2 at 2.85 and 4 at 2.89 Å) [octahedron]", "Te": "6 Y (2 at 3.02 and 4 at 3.03 Å)", "Se1": "6 Y (4 at 2.86 and 2 at 2.90 Å)", "Se2": "6 Y (4 at 3.00 and 2 at 3.07 Å)"}, "shortest_distances_of_other_pairs_Å": {"Y–Y": 3.98}, "lowest_mixture_of_other_formulas": [{"formula": "Y5GaSe4", "space_group": "I4/m", "share_of_atoms": 0.556, "formation_energy_eV_per_atom": -1.856, "structure_is_from": "Alexandria"}, {"formula": "Y4GaTe3", "space_group": "P2/c", "share_of_atoms": 0.333, "formation_energy_eV_per_atom": -1.428, "structure_is_from": "Alexandria"}, {"formula": "Y2GaSe", "space_group": "Cmcm", "share_of_atoms": 0.111, "formation_energy_eV_per_atom": -1.459, "structure_is_from": "Alexandria"}], "energy_above_that_mixture_meV_per_atom": 43}, "notes_on_the_results": {"notes": ["Through its 2 Te and 3 Se, Y1 shares edges with 8 Y, and corners with 9 Y (Y–Se/Te–Y 86 to 180°). Through its 1 Te and 3 Se, Y2 shares edges with 5 Y, and corners with 10 Y (Y–Se/Te–Y 86 to 180°). That count leaves out Ga.", "The formation energy is relative to hcp Y (ferromagnetic in r²SCAN+rVV10, unlike the real metal; the moments lower that metal by about 40 meV per Y atom), α-Ga, trigonal Te and trigonal Se.", "No lower state came from starting with parallel spins."], "on_the_method": {"known_error": "On compounds with a large volume per atom in our tests, it missed measured formation enthalpies by 0.06 eV per atom and volumes by 1.7% on average. Its competing phases and elements may have used any of our builds. Put on one zero, their energies agreed within 0.13 meV per atom in nine of ten, but about one magnetic run in fifty ended in another state."}}, "run_times": {"relaxation_and_ground_state": ["The learned potential PET-MAD, first guess at the structure, which DFT may not use (8 atoms): 13 s on 4 vCPUs (AMD EPYC).", "r²SCAN+rVV10 single point, 2 runs (8 atoms): 10 s (144 k-points, light settings) and 13 s (48 k-points, spin-polarised) on 4 vCPUs (AMD EPYC).", "r²SCAN+rVV10 single point, 3 runs (8 atoms): from 9 s (420 k-points) to 12 s (144 k-points, spin-polarised, light settings) on 16 vCPUs (AMD EPYC), summing to 30 s.", "r²SCAN+rVV10 relaxation (8 atoms, 200 k-points, 5 steps): 12 s on 16 vCPUs (AMD EPYC).", "r²SCAN+rVV10 single point with band energies (8 atoms, 240 k-points, bands at 324 k-points): 14 s on 16 vCPUs (AMD EPYC).", "r²SCAN+rVV10 single point with density of states (8 atoms, 96 k-points, 768-point k-mesh for the density of states): 10 s on 16 vCPUs (AMD EPYC).", "r²SCAN+rVV10+SOC single point with density of states (8 atoms, 96 k-points, 768-point k-mesh for the density of states): 34 s on 16 vCPUs (AMD EPYC).", "Together these used 29 vCPU-minutes."]}}